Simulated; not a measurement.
{"formula": "Cu2CdSiSe2S2", "space_group": "C2", "property": "Bader charges", "method": {"name": "r²SCAN, with Bader's analysis of the density", "program": "our DFT code", "known_error": "In our tests on over 100 crystals, our DFT code's and VASP's mean charges of an element differed by 0.01 e in the median, and by about 0.3 e at most, in perchlorates, where our DFT code's match a calculation with all the electrons."}, "notes": ["A Bader charge is not an oxidation state: in a salt it's usually smaller, and in an alloy it also counts how the atoms share the space.", "Our own script averages the atoms' charges, and gives any maximum of the density on a bond between two like atoms of a non-metal or metalloid to those atoms.", "The remaining notes are on the crystal's structure and ground state.", "r²SCAN puts Cu's and Ag's filled d levels too high, so such a compound's gap is typically 0.6 to 1.1 eV too narrow, and can close."], "structure": {"cell": {"a": 11.878, "b": 5.59, "c": 5.598, "beta": 117.18}, "sites": [["Cu", "4c", 0.2504, 0, 0.2791], ["Cd", "2a", 0, 0.4972, 0], ["Si", "2b", 0, 0.018, 0.5], ["Se", "4c", 0.1342, 0.7866, 0.8546], ["S", "4c", 0.1269, 0.2277, 0.4059]], "relaxed_in": "r²SCAN", "starting_structure": "a calculated one from the Open Quantum Materials Database"}, "values": {"mean_charges_e": {"Cu": 0.48, "Cd": 0.89, "Si": 2.38, "Se": -0.96, "S": -1.15}, "mean_basin_volumes_Å3": {"Cu": 14.5, "Cd": 20.2, "Si": 7.6, "Se": 28.9, "S": 25.3}}, "ground_state": {"method": "r²SCAN", "program": "our DFT code", "energy_above_hull_meV_per_atom": 12, "magnetic_order": "none"}, "run_times": {"this_property": ["Our DFT code, r²SCAN single point with Bader charges (8 atoms, 240 k-points): 31 s on 4 vCPUs (AMD EPYC)."]}}